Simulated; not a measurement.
{"formula": "LaMgPdAg", "space_group": "R3m", "property": "plasma frequency and Fermi velocity", "method": {"name": "r²SCAN", "program": "The DFT code and BoltzTraP2 26.3.1", "known_error": "In our tests on 28 metals, its plasma frequencies missed the measured ones by 13% in the median and were mostly too high, most of all in the magnets Fe and FeSn, at 1.7 and 2.6 times the measured."}, "notes": ["BoltzTraP2 interpolated the bands from 1633 irreducible k-points. The sums over the Fermi surface are at 300 K, without spin–orbit coupling. The plasma frequency is Drude's, unscreened. All electrons are taken to have one mean free path λ, which isn't calculated. Correlations that make electrons heavier are left out."], "values": {"plasma_frequency_eV": 4.51, "rms_fermi_velocity_1e5_m_per_s": 5.68, "resistivity_times_mean_free_path_1e-16_ohm_m2": 15.1, "lowest_plasma_frequency_eV": 3.1, "highest_plasma_frequency_eV": 5.07, "resistivity_times_mean_free_path_along_best_axis_1e-16_ohm_m2": 12.2, "resistivity_times_mean_free_path_along_worst_axis_1e-16_ohm_m2": 28.8}, "structure": {"cell": {"a": 4.679, "c": 14.553}, "sites": [["La", "3a", 0, 0, 0], ["Mg", "3a", 0, 0, 0.4899], ["Pd", "3a", 0, 0, 0.7907], ["Ag", "3a", 0, 0, 0.2128]], "relaxed_in": "r²SCAN", "starting_structure": "a calculated one from the Alexandria database"}, "ground_state": {"method": "r²SCAN", "program": "dft", "energy_above_hull_meV_per_atom": 31, "magnetic_order": "none"}, "notes_on_the_results": {"notes": ["The plasma frequency is 5.07 eV in the ab plane and 3.10 along c, with a root mean square of 4.51. On their own k-mesh, these sums have 0.55 states per eV and atom at the Fermi level.", "The resistivity times λ is 12.2 × 10⁻¹⁶ Ω m² in the ab plane and 28.8 along c, with a harmonic mean of 15.1."]}, "run_times": {"this_property": ["r²SCAN single point with band energies, 5 runs (4 atoms, 675 k-points): from 12 s (bands at 94 k-points) to 33 s (bands at 320 k-points) on 4 vCPUs (AMD EPYC), summing to 2.1 min.", "r²SCAN single point with band energies, 2 runs (4 atoms, 675 k-points): 10 s (bands at 627 k-points) and 19 s (bands at 1,633 k-points) on 16 vCPUs (AMD EPYC).", "BoltzTraP2, band interpolation and Boltzmann transport, 4 runs (4 atoms): from 6 s (2 bands, 94 irreducible k-points) to 22 s (3 bands, 1,633 irreducible k-points) on 4 vCPUs (AMD EPYC), summing to 44 s.", "Together these used 19 vCPU-minutes."]}}